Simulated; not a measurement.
{"formula": "Y2PdAu8", "space_group": "Immm", "property": "optical response and colour of a metal", "method": {"name": "r²SCAN", "program": "dft", "known_error": "In our tests on 21 metals, its reflectance near 633 nm missed the measured one by 4 percentage points in the median, but by 19 to 28 in copper, TiN and AuAl₂, and in an earlier test by 38 in VN."}, "notes": ["The spectrum is that of independent particles, without local fields or spin–orbit coupling. The free electrons' damping isn't calculated, but taken as 0.1 eV. The transitions between bands are smeared by 0.1 eV, and their lifetimes, which would smooth peaks and dips, are left out.", "A reflectance is a flat surface's at normal incidence, and the colour is that of its mirror reflection in daylight. They and ε are means over polarisations. The film is free-standing and has that mean ε, and the sunlight is AM1.5G. The sphere is far smaller than the wavelength, and a value for a range is a mean over photon energy.", "r²SCAN puts the filled d bands of Au too high, so any transitions from them begin too low, in a true metal by some tenths of an eV.", "The lowest plasmon is taken as the first energy at which ε₁ rises through zero with an ε₂ under 2, or under 5 if that zero is sharp. The strongest peak of energy loss can lie far higher. Over 8 eV ε₁ often grazes zero, so the plasmon can be many eV wide, and another zero could have counted. Its energy hasn't been tested against measurement."], "structure": {"cell": {"a": 4.902, "b": 6.799, "c": 12.936}, "sites": [["Y", "4i", 0, 0, 0.294], ["Pd", "2a", 0, 0, 0], ["Au", "4h", 0, 0.2179, 0.5], ["Au", "4j", 0.5, 0, 0.1626], ["Au", "8l", 0, 0.2968, 0.1284]], "relaxed_in": "r²SCAN", "starting_structure": "a calculated one from the Alexandria database"}, "values": {"unscreened_plasma_energy_of_free_electrons_eV": 4.4, "least_unscreened_plasma_energy_over_polarisations_eV": 4.26, "polarisation_of_plasmon_and_onset": "none, as they are those of the mean ε", "lowest_plasmon_eV": 10.91, "interband_onset_eV": null, "reflectance_percent": {"450 nm": 50, "550 nm": 54, "633 nm": 53, "650 nm": 53}, "permittivity_at_633_nm": {"ε1": -0.2, "ε2": 17}, "interband_ε2": {"0.5 eV": 65, "0.75 eV": 45, "1 eV": 27, "1.25 eV": 19, "1.5 eV": 18, "2 eV": 17, "3 eV": 9.7, "5 eV": 7.0}, "plasmonic_quality_−ε1/ε2_at_633_nm": 0.01, "colour_CIELAB": {"L*": 78, "a*": -2, "b*": 3, "C*": 4}, "sunlight_absorbed_by_an_opaque_piece_percent": 41, "daylight_through_a_10_nm_film_percent": 27, "width_of_hyperbolic_range_eV": 0.0, "absorption_of_a_small_sphere_in_water_um2_per_um3": {"400 to 700 nm": 19, "700 to 1350 nm": 6.8}, "mean_interband_ε2_from_800_to_2500_nm": 32}, "ground_state": {"method": "r²SCAN", "program": "dft", "energy_above_hull_meV_per_atom": 87, "magnetic_order": "none"}, "notes_on_the_results": {"notes": ["The free electrons' plasma energy is 4.40 eV (4.3 along a, 4.3 along b and 4.6 along c). The mean ε₁ first rises through zero at 3.28 eV, but with an ε₂ of 9.0 that is too damped to count as a plasmon. The lowest zero that is sharp, or has little loss, is the plasmon at 10.91 eV.", "The mean ε₂ of the transitions between bands is already over 1 at 0.3 eV, the lowest energy that is looked at, so no onset is given. A clear window, in which it stays under 1 just above the plasmon, is looked for only where the plasmon lies under 5 eV.", "At 633 nm, by axis, ε is 3.4 + 21i along a, −8.0 + 16i along b and 4.0 + 15i along c. Depending on the polarisation, it reflects 52% along a, 62% along b and 45% along c, a contrast of 17 points.", "The absorption of a small sphere of it in water has no strong, clear peak between 0.5 and 5 eV, but rises to 69 μm² per μm³ by 5 eV. The sphere's plasmon needs ε₁ near −3.5 and a small ε₂.", "From 2.99 eV to 4.51 eV, ε₁ is negative for one polarisation and positive for another, and that is the widest of several such stretches. But to count as hyperbolic it has to be larger in size than ε₂ in both, and no such range is 0.05 eV wide. Within that stretch it comes nearest at 3.31 eV, where ε is 1.8 + 7.9i along a, −1.7 + 7.4i along b and 0.43 + 12i along c.", "The remaining notes are on the crystal's structure and ground state.", "The crystal's relaxation began in space group C2/m with 11 atoms in the primitive cell, and ended within 0.03 Å of the higher symmetry of space group Immm."]}, "run_times": {"this_property": ["r²SCAN single point with independent-particle optics (11 atoms, 315 k-points, 176 bands, k·p interpolation between the k-points): 1.8 min on 16 vCPUs (Intel Xeon)."]}}